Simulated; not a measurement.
{"formula": "Cd", "space_group": "P6_3/mmc", "property": "sound speeds, the Debye temperature, and rough estimates of the thermal conductivity", "method": {"name": "Christoffel's equation for sound, starting from the crystal as relaxed in RPBE", "program": "dft", "run_in": "RPBE", "by_quantity": ["Debye temperature, longitudinal speed of sound, transverse speed of sound: RPBE, from the elastic constants"], "in_general": "The elastic constants, from strained cells in the ground state's own method, give the speeds and the Debye temperature. Cahill's model gives the conductivity of a glass, and Slack's formula a rough one for the crystal, with no scattering calculated and the anharmonicity guessed from Poisson's ratio. In our test on 51 measured crystals, with r²SCAN's elastic constants, Slack's was typically off by a factor of 2.6, either way. The ground state's own program gives the stresses. Our own scripts fit the elastic constants to them, and apply the published formulas."}, "structure": {"cell": {"a": 3.087, "c": 5.895}, "sites": [["Cd", "2c", "1/3", "2/3", 0.25]], "relaxed_in": "RPBE", "starting_structure": "a measured one from the Crystallography Open Database"}, "values": {"longitudinal_sound_speed_of_a_polycrystal_in_km/s": 2.35, "shear_sound_speed_of_a_polycrystal_in_km/s": 1.06, "Debye_mean_of_the_sound_speeds_in_km/s": 1.18, "highest_sound_speed_in_any_direction_in_km/s": 2.67, "lowest_sound_speed_in_any_direction_in_km/s": 1.0, "acoustic_impedance_of_a_polycrystal_in_MRayl": 18.1, "Debye_temperature_from_the_elastic_constants_in_K": 121, "least_lattice_thermal_conductivity_at_300_K_by_Cahill's_model_in_W/(m_K)": 0.29, "lattice_thermal_conductivity_at_300_K_by_Slack's_formula_in_W/(m_K)": null}, "notes_on_the_results": {"notes": ["Sound, from the elastic constants by the DFT code's RPBE: in a polycrystal 2.35 km/s lengthwise and 1.06 in shear, from a bulk modulus of 31.1 GPa, a shear modulus of 8.6 GPa and a density of 7.68 g/cm³. Its acoustic impedance is 18.1 MRayl.", "The three waves' speeds in km/s are 2.67, 1.11 and 1.00 along a; 1.97, 1.00 and 1.00 along c. Over all directions they range from 1.00 to 2.67.", "Debye temperature: 121 K, from a mean speed of 1.18 km/s, which is over the single crystal's directions and weights the slowest waves most.", "Cahill's model gives 0.29 W/(m K) at 300 K for the conductivity that its lattice would have as a glass, which is roughly the least that it could have.", "In RPBE it is a metal, whose electrons carry and scatter heat, so Slack's estimate is left out."]}, "run_times": {"this_calculation": ["RPBE relaxation in a fixed cell for the elastic constants, 2 runs (2 atoms, 9,464 k-points, 1 step): 4 s each on 4 vCPUs (AMD EPYC).", "RPBE relaxation in a fixed cell for the elastic constants, 2 runs (2 atoms, 9,464 k-points): 22 s (4 steps) and 46 s (5 steps) on 16 vCPUs (AMD EPYC).", "Together these used 19 vCPU-minutes."]}}